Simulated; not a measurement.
{"formula": "Ce2O3", "space_group": "P-3m1", "property": "relaxed structure and ground state", "method": {"name": "LDA", "program": "dft", "in_general": "The crystal is relaxed with density functional theory in a plane-wave PAW code, using LDA, the local density approximation, with spin. DFT starts from a learned potential's guess (PET-MAD or PET-OMat) where that lies near the starting structure, and from the starting structure too where the guess goes far. A few collinear magnetic orders are tried wherever a moment survives, and the relaxation keeps the starting symmetry unless such an order lowers it. All this is at 0 K, for perfectly ordered crystals, without zero-point energy, spin–orbit coupling, a Hubbard U or long-range dispersion forces.", "caveats": ["The ground state's runs didn't search the filling of the open d or f shell, so a state of lower energy, perhaps with a gap, may have been missed.", "Its PAW files were made for PBE, and in tests two programs' LDA formation energies typically differed by 0.01 eV per atom, and by 0.02 in oxides.", "A structure of 1926 has it in P321. This is the accepted one, in P-3m1."]}, "notes": ["Ce's 4f electrons are in the valence. Functionals often place such levels poorly, and we haven't tested LDA on them."], "structure": {"cell": {"a": 3.762, "c": 5.872}, "sites": [["Ce", "2d", "1/3", "2/3", 0.243], ["O", "1a", 0, 0, 0], ["O", "2d", "1/3", "2/3", 0.6412]], "relaxed_in": "LDA", "starting_structure": "a calculated one from the Materials Project", "before_relaxation": {"space_group": "P-3m1", "cell": {"a": 3.871, "c": 5.896}, "sites": [["Ce", "2d", "1/3", "2/3", 0.2387], ["O", "1a", 0, 0, 0], ["O", "2d", "1/3", "2/3", 0.6489]]}}, "values": {"volume_Å3_per_atom": 14.4, "density_g_per_cm3": 7.57, "formation_energy_eV_per_atom": -3.542, "band_gap_eV": 0.0, "magnetic_order": "ferromagnetic", "net_spin_moment_μB_per_formula_unit": 1.99, "largest_atomic_spin_moment_μB": 0.77}, "notes_on_the_results": {"notes": ["Relaxed Ce₂O₃: space group P-3m1, 5 atoms in the primitive cell, 14.40 Å³ per atom, 7.57 g/cm³", "Neighbours: Ce has 7 O (3 at 2.28, 1 at 2.34 and 3 at 2.60 Å). O1 has 6 Ce at 2.60 Å. O2 has 4 Ce (3 at 2.28 and 1 at 2.34 Å). The shortest Ce–Ce distance is 3.59 Å.", "Formation energy: −3.542 eV per atom, from fcc Ce (space group Fm-3m) and O₂ molecules.", "Magnetism: ferromagnetic, with a net moment of 1.99 μB per formula unit (μ₀M = 0.323 T). The pairs that O bridges at over 140° are Ce–O–Ce at 5.20 Å (180°). The moments within atomic spheres, whose radii are about 0.4 of each atom's shortest bond and so grow with it, are Ce 0.77 μB.", "This is the lowest state found from 14 collinear starts. On the structure relaxed from parallel spins, rougher runs with fewer k-points give the states these energies in meV per Ce, by the share of Ce–Ce pairs that are opposed: parallel, 0; none at 3.59 Å, all at 3.72 Å and none at 5.20 Å, +18.2; all at 3.59 Å, none at 3.72 Å and all at 5.20 Å (0.5 μB on Ce), +33; 1/3 at 3.59 Å, 1/3 at 3.72 Å and 2/3 at 5.20 Å (0.4 μB on Ce), +35. With each relaxed and with the full k-points, the best other state lies 15.7 meV per Ce higher. The list leaves out the state without moments, which lies at +37.", "Band gap (LDA): none, so it is a metal. The density of states at the Fermi level, averaged over about 0.1 eV, is 1.94 per eV per atom. Its spin polarisation is 93%, in favour of the majority spin. It is on the verge of being a half-metal, and isn't counted as one: the minority spin has a gap of 3.61 eV, with the Fermi level within 0.05 eV of its upper edge."]}, "run_times": {"this_calculation": ["LDA single point, 20 runs: from 1 s (5 atoms, 288 k-points, light settings) to 42 s (10 atoms, 144 k-points, spin-polarised, light settings) on 4 vCPUs, summing to 4.8 min.", "LDA single point, 6 runs (spin-polarised, light settings): from 24 s (5 atoms, 240 k-points) to 84 s (10 atoms, 144 k-points) on 16 vCPUs, summing to 5.7 min.", "LDA relaxation (5 atoms, 700 k-points, spin-polarised, 7 steps): 29 s on 4 vCPUs (AMD EPYC).", "LDA relaxation (10 atoms, 400 k-points, spin-polarised, 6 steps): 17 s on 16 vCPUs (AMD EPYC).", "LDA single point with band energies, 3 runs (5 atoms, 1,690 k-points, spin-polarised): from 11 s (bands at 21 k-points) to 19 s (bands at 333 k-points) on 4 vCPUs (AMD EPYC), summing to 43 s.", "Together these used 2.0 vCPU-hours."]}}